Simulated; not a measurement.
{"formula": "La2ZrRh4As3", "space_group": "P-4m2", "property": "Bader charges", "method": {"name": "r²SCAN, with Bader's analysis of the density", "program": "our DFT code", "known_error": "In our tests on over 100 crystals, our DFT code's and VASP's mean charges of an element differed by 0.01 e in the median, and by about 0.3 e at most, in perchlorates, where our DFT code's match a calculation with all the electrons."}, "notes": ["Sites are numbered by element in the order of the structure's list, and are given only where an element's atoms differ by 0.05 e or more.", "A Bader charge is not an oxidation state: in a salt it's usually smaller, and in an alloy it also counts how the atoms share the space.", "Our own script averages the atoms' charges, and gives any maximum of the density on a bond between two like atoms of a non-metal or metalloid to those atoms.", "Electrons between the atoms, as in an electride, count as an atom's unless the density has a maximum there."], "values": {"mean_charges_e": {"La": 1.53, "Zr": 1.48, "Rh": -0.71, "As": -0.57}, "charges_of_unlike_sites_e": {"Rh1": -0.39, "Rh2": -0.37, "Rh3": -1.04, "As1": -0.77, "As2": -0.47}, "mean_basin_volumes_Å3": {"La": 20.9, "Zr": 14.7, "Rh": 19.5, "As": 19.0}}, "structure": {"cell": {"a": 4.163, "c": 11.057}, "sites": [["La", "2g", 0, 0.5, 0.2695], ["Zr", "1a", 0, 0, 0], ["Rh", "1c", 0.5, 0.5, 0.5], ["Rh", "1d", 0, 0, 0.5], ["Rh", "2g", 0, 0.5, 0.856], ["As", "1b", 0.5, 0.5, 0], ["As", "2g", 0, 0.5, 0.6315]], "relaxed_in": "r²SCAN", "starting_structure": "a calculated one from the Alexandria database"}, "ground_state": {"method": "r²SCAN", "program": "our DFT code", "energy_above_hull_meV_per_atom": 112, "magnetic_order": "none"}, "run_times": {"this_property": ["Our DFT code, r²SCAN single point with Bader charges (10 atoms, 432 k-points): 43 s on 4 vCPUs (AMD EPYC)."]}}